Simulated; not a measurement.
{"formula": "ZrCoSb", "space_group": "F-43m", "property": "sound speeds, the Debye temperature, and rough estimates of the thermal conductivity", "method": {"name": "Christoffel's equation for sound, starting from the crystal as relaxed in optB88-vdW", "program": "VASP 6.6.1", "run_in": "optB88-vdW", "by_quantity": ["Debye temperature, longitudinal speed of sound, transverse speed of sound: optB88-vdW, from the elastic constants"], "in_general": "The elastic constants, from strained cells in the ground state's own method, give the speeds and the Debye temperature. Cahill's model gives the conductivity of a glass, and Slack's formula a rough one for the crystal, with no scattering calculated and the anharmonicity guessed from Poisson's ratio. In our test on 51 measured crystals, with r²SCAN's elastic constants, Slack's was typically off by a factor of 2.6, either way. The ground state's own program gives the stresses. Our own scripts fit the elastic constants to them, and apply the published formulas."}, "values": {"longitudinal_sound_speed_of_a_polycrystal_in_km/s": 5.47, "shear_sound_speed_of_a_polycrystal_in_km/s": 3.09, "Debye_mean_of_the_sound_speeds_in_km/s": 3.43, "highest_sound_speed_in_any_direction_in_km/s": 5.77, "lowest_sound_speed_in_any_direction_in_km/s": 2.86, "acoustic_impedance_of_a_polycrystal_in_MRayl": 43.7, "Debye_temperature_from_the_elastic_constants_in_K": 383, "least_lattice_thermal_conductivity_at_300_K_by_Cahill's_model_in_W/(m_K)": 0.82, "lattice_thermal_conductivity_at_300_K_by_Slack's_formula_in_W/(m_K)": 28.0}, "structure": {"cell": {"a": 6.093}, "sites": [["Zr", "4a", 0, 0, 0], ["Co", "4c", 0.25, 0.25, 0.25], ["Sb", "4b", 0.5, 0.5, 0.5]], "relaxed_in": "optB88-vdW", "starting_structure": "a calculated one from the Open Quantum Materials Database"}, "notes_on_the_results": {"notes": ["Sound, from the elastic constants by VASP's optB88-vdW: in a polycrystal 5.47 km/s lengthwise and 3.09 in shear, from a bulk modulus of 137 GPa, a shear modulus of 76.4 GPa and a density of 7.99 g/cm³. Its acoustic impedance is 43.7 MRayl.", "The three waves' speeds in km/s are 5.77, 2.86 and 2.86 along a. Over all directions they range from 2.86 to 5.77.", "Debye temperature: 383 K, from a mean speed of 3.43 km/s, which is over the single crystal's directions and weights the slowest waves most.", "Cahill's model gives 0.82 W/(m K) at 300 K for the conductivity that its lattice would have as a glass, which is roughly the least that it could have.", "Slack's formula gives 28 W/(m K) at 300 K, for 3 atoms in the primitive cell and a Grüneisen parameter of 1.57, which is only guessed from Poisson's ratio, 0.26. No scattering of phonons was calculated."]}, "run_times": {"this_calculation": ["The learned potential PET-OMat, finite-difference Hessian to precondition DFT's relaxation, 2 runs (3 atoms): 8 s each on 4 vCPUs (Intel Xeon).", "VASP, optB88-vdW relaxation in a fixed cell for the elastic constants, 2 runs (3 atoms, 7×7×7 k-mesh, 2 steps): 57 to 59 s each on 16 vCPUs (Intel Xeon).", "Together these used 32 vCPU-minutes."]}}